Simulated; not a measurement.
{"formula": "LiSrAcS3", "space_group": "P2_1/m", "property": "spin–orbit splittings at the band edges", "method": {"name": "r²SCAN with spin–orbit coupling", "program": "dft", "known_error": "In our tests on 11 semiconductors with no atom heavier than tellurium, r²SCAN's split-off energies were typically 5% under the measured ones (in Carrier and Wei, arXiv:cond-mat/0403409), while its gaps are usually too narrow, and its spin splittings have had only one test against measurement (Sakano et al., arXiv:1205.3005)."}, "notes": ["The bands, and so the gap, were made self-consistent with spin–orbit coupling, with no atom moved.", "The crystal has an inversion, which with time reversal keeps every level twofold, so no band's spins are split.", "Coordinates of k are in the reciprocal axes of the conventional cell.", "The remaining notes are on the crystal's structure and ground state.", "The gap in r²SCAN+rVV10 is typically 20 to 30% too narrow, by our tests."], "structure": {"cell": {"a": 8.721, "b": 4.165, "c": 8.729, "beta": 97.95}, "sites": [["Li", "2e", 0.0821, 0.25, 0.0821], ["Sr", "2e", 0.7167, 0.25, 0.1589], ["Ac", "2e", 0.6883, 0.25, 0.655], ["S", "2e", 0.0085, 0.25, 0.8121], ["S", "2e", 0.3393, 0.25, 0.5919], ["S", "2e", 0.3607, 0.25, 0.1118]], "relaxed_in": "r²SCAN+rVV10", "starting_structure": "a calculated one from the Alexandria database"}, "values": {"r²SCAN_gap_without_the_coupling_eV": 2.26, "r²SCAN_gap_with_the_coupling_eV": 2.26, "valence_top_at": "near k = (0.07, 0.09, 0.36)", "conduction_bottom_at": "Γ", "valence_spin_splitting_meV": 0, "valence_spin_splitting_coefficient_α_eV_Å": 0, "conduction_spin_splitting_meV": 0, "conduction_spin_splitting_coefficient_α_eV_Å": 0}, "ground_state": {"method": "r²SCAN+rVV10", "program": "dft", "energy_above_hull_meV_per_atom": 99, "magnetic_order": "none"}, "notes_on_the_results": {"notes": ["Without the coupling, neither edge is a threefold level that lies clear of the other bands, so no split-off energy is given."]}, "run_times": {"this_property": ["r²SCAN single point, 2 runs (12 atoms): 5 s (36 k-points) and 12 s (140 k-points) on 4 vCPUs (AMD EPYC).", "r²SCAN single point with band energies (12 atoms, 36 k-points, bands at 72 k-points): 6 s on 16 vCPUs (AMD EPYC).", "r²SCAN single point with band energies (12 atoms, 36 k-points, bands at 20 k-points): 7 s on 4 vCPUs (AMD EPYC).", "r²SCAN+SOC single point with band energies (12 atoms, 36 k-points, with a search for the band edges over many further k-points): 11 min on 16 vCPUs (Intel Xeon).", "Together these used 2.9 vCPU-hours."]}}